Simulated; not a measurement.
{"formula": "InP", "space_group": "P6_3mc", "property": "point defect", "of": {"defect": "P on In's site"}, "method": {"name": "r²SCAN+rVV10 supercell at one k-point, searched from several starting structures in PBEsol, corrected for its size, and set against HSE06's band edges", "program": "VASP 6.6.1, with our DFT code for the band edges and the permittivity, and pydefect 0.10.1 for the correction", "known_error": "This sort of defect wasn't checked systematically, but donors' levels deeper than 0.1 eV were 0.4 eV from measured ones on average, and anion vacancies' 0.6 eV; formation energies were 0.5 eV off for Schottky and Frenkel pairs, nearly all in halides, and a like calculation of neutral oxygen vacancies was 0.8 eV off."}, "notes": ["Charges from +2 to −2 were calculated, in a supercell of 48 atoms whose images lie 10.8 Å apart. There, at one mean-value k-point, away from Γ, VASP relaxed 16 defect structures with PBEsol, and then, with r²SCAN+rVV10, the best at each charge that the defect held. A relaxation stops, often at its first step in the second functional, once it is predicted to gain under 4 meV more in the first or 8 meV in the second, and that gain is counted. One that runs out of steps may have up to 50 meV left. The size correction (after Kumagai and Oba) uses a static permittivity of 11.8 to 12.5 by axis.", "Only the nearest neighbours are listed, so longer bonds may be left out.", "The remaining notes are on the crystal's structure and ground state.", "The gap in r²SCAN+rVV10 is typically 20 to 30% too narrow, by our tests."], "caution": "Some of these results are doubtful; see the notes after them.", "structure": {"cell": {"a": 4.155, "c": 6.82}, "sites": [["In", "2b", "1/3", "2/3", 0], ["P", "2b", "1/3", "2/3", 0.3745]], "relaxed_in": "r²SCAN+rVV10", "starting_structure": "a calculated one from the Open Quantum Materials Database"}, "values": {"host_band_gap_eV": 1.48, "stable_charges": null, "transition_levels": [{"charges": "+2/+1", "above_valence_band_eV": null, "below_conduction_band_eV": null}, {"charges": "+1/0", "above_valence_band_eV": null, "below_conduction_band_eV": null}], "formation_energy_with_fermi_level_at_valence_band_top_eV": {"+2": 0.29, "+1": null, "0": 1.93, "-1": 3.61, "-2": 5.71}, "formation_energy_with_fermi_level_in_mid_gap_eV": null, "growth_for_these_energies": {"favours_the_defect": "most", "chemical_potentials_from_elements_at_0_K_eV": {"P": 0.0, "In": -0.7}, "in_equilibrium_with": ["elemental P"]}, "opposite_growth": {"chemical_potentials_from_elements_at_0_K_eV": {"P": -0.7, "In": 0.0}, "in_equilibrium_with": ["elemental In"], "adds_to_formation_energy_eV": 1.39}, "unpaired_electrons": {"+2": 0, "+1": 1, "0": 0}}, "ground_state": {"method": "r²SCAN+rVV10", "program": "our DFT code", "energy_above_hull_meV_per_atom": 0, "magnetic_order": "none"}, "notes_on_the_results": {"notes": ["Aligned by the mean electrostatic potential, HSE06's valence-band top lies 0.22 eV below r²SCAN+rVV10's, and its conduction-band bottom 0.12 eV above r²SCAN+rVV10's, whose gap is 1.13 eV with the supercell's settings. Unless it is said below, a deep level stays put while those edges move, so its depth changes by that edge's shift.", "The charges' crossing (+2/0) lies 0.82 eV above the valence-band top. No negative state was found to be stable in the gap (though the crossing (0/−1) lies only 0.20 eV inside the conduction band).", "At a charge of +2, it has 4 P at 2.24 to 2.27 Å, where In had 4 P at 2.55 Å. At a charge of 0, it has 3 P at 2.22 to 2.26 Å, where In had 4 P at 2.55 Å (of which 1 P is now 3.64 Å away), and lies 1.4 Å off the site. At a charge of +1 the defect has the localised electron. 23% of its orbital is on one P, with 37% in all on three more P nearby. The first P's 4 bonds to P, of 2.24 to 2.27 Å, lengthen by between 0.03 and 0.26 Å.", "The following capture's numbers are only for information, and aren't settled, since the energy of one of its two charges isn't. At a charge of +1 the defect can capture a hole from the valence-band top, which frees 0.71 eV. The atoms then move, by 3.1 amu^½ Å in mass-weighted distance, and give 0.36 eV to phonons, so the emission peaks at 0.35 eV. Of that relaxation, 0.05 eV is the correction for the cell's size, mostly for the ions' polarisation beyond it. The motion and its forces are only those within the cell. By the forces that set off that motion, the phonons' mean energy is 28 meV, and so the Huang–Rhys factor is 13. That makes the band 0.24 eV wide at half its height in the cold, and 0.34 eV at 300 K. The two states' parabolas cross 0.08 eV up, which is the classical barrier to capture without light. Any error in HSE06's gap passes into these energies.", "At a charge of +1 the electron is loosely trapped. In our tests such ones came out up to 1.1 eV deeper than in HSE06, so that charge's energy and levels aren't settled. That charge may be the lowest in mid-gap, so the energy there isn't settled.", "These numbers aren't settled, and are only for information. The charges that came out stable are +2, +1 and 0. With the Fermi level at the valence-band top, the formation energy came out at 1.00 eV at a charge of +1. A localised carrier's energy is from an orbital of the distorted cell without it, and moves with its band edge from r²SCAN to HSE06. Counted from the valence-band top, the runs put the level (+2/+1) at 0.71 eV and the level (+1/0) at 0.94 eV. In mid-gap the formation energy came out at 1.74 eV.", "Another form of this crystal is 5 meV per atom lower, so this one may be unstable to a distortion that this supercell can't hold."]}, "run_times": {"this_property": ["Our DFT code, r²SCAN single point, 2 runs (4 atoms): 5 s (144 k-points) and 6 s (486 k-points) on 4 vCPUs (AMD EPYC).", "Our DFT code, r²SCAN single point with band energies, 3 runs (4 atoms): from 6 s (245 k-points, bands at 4 k-points) to 9 s (144 k-points, bands at 3 k-points) on 4 vCPUs, summing to 23 s.", "Our DFT code, HSE06 single point (4 atoms, 196 k-points): 13 s on 16 vCPUs (AMD EPYC).", "Our DFT code, r²SCAN DFPT Γ-point phonons, permittivity and Born charges with their ground state (4 atoms, 320 k-points, 847-point k-mesh for the density and further k-points of its own for the field's response): 73 s on 4 vCPUs (AMD EPYC).", "pydefect, finite-size charge corrections, 23 runs: 2 to 4 s each on 4 vCPUs (AMD EPYC), summing to 57 s.", "Its runs, timed or not, include those on the perfect crystal, and any on an element, but not those behind its hull of competing phases."]}}